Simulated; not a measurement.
{"formula": "Sc5Au4Zn", "space_group": "P4/mmm", "property": "Mössbauer parameters", "of": {"nucleus": "197Au"}, "method": {"name": "r²SCAN", "program": "dft", "known_error": "Those of linear gold(I) were 11 to 38% too small, and those of square-planar gold(III) up to 1.9 mm/s off, most of all where the measured one is near zero."}, "notes": ["Spin–orbit coupling is left out, which can move the gradients at and beside Au. In our tests it moved some heavy elements' by next to nothing, and Bi's in Bi₂Se₃ by over half.", "The line was fitted to shifts from −1.47 to +2.45 mm/s, so one outside that range may be further off."], "caution": "Some of these results are doubtful; see the notes after them.", "structure": {"cell": {"a": 3.388, "c": 16.714}, "sites": [["Sc", "1a", 0, 0, 0], ["Sc", "2g", 0, 0, 0.2018], ["Sc", "2g", 0, 0, 0.4027], ["Au", "2h", 0.5, 0.5, 0.1019], ["Au", "2h", 0.5, 0.5, 0.3051], ["Zn", "1d", 0.5, 0.5, 0.5]], "relaxed_in": "r²SCAN", "starting_structure": "a calculated one from the Alexandria database"}, "values": {"sites": {"Au1": {"isomer_shift_mm_per_s": null, "quadrupole_splitting_mm_per_s": 0.21, "Vzz_1e21_V_per_m2": 1.97, "asymmetry": 0, "Vzz_axis": "along c"}, "Au2": {"isomer_shift_mm_per_s": null, "quadrupole_splitting_mm_per_s": -0.61, "Vzz_1e21_V_per_m2": -5.73, "asymmetry": 0, "Vzz_axis": "along c"}}}, "ground_state": {"method": "r²SCAN", "program": "dft", "energy_above_hull_meV_per_atom": 6, "magnetic_order": "none"}, "notes_on_the_results": {"notes": ["The parameters are for atoms at rest. Velocities are for the γ ray of 77.3 keV. The splitting has the sign of eQVzz, for the ground level's tabulated quadrupole moment Q of +547 mb (Stone, IAEA, INDC(NDS)-0833, 2021). A site's number counts its element's sites in the structure's order.", "At Au1 the isomer shift comes out as +5.73 mm/s.", "At Au1, a coarser mesh of k-points changes the quadrupole splitting by 0.02 mm/s.", "At Au2 the isomer shift comes out as +5.69 mm/s.", "By Löwdin's projections in the DFT code, Au1's d orbitals hold 9.60 electrons, and dxy + dx²−y² − (dxz + dyz)/2 − dz² is 0.00, with z along the axis of Vzz; Au2's d orbitals hold 9.60 electrons, and dxy + dx²−y² − (dxz + dyz)/2 − dz² is 0.00, with z along the axis of Vzz. These counts move charge from anions to cations, so they compare only between sites with like neighbours, and to about 0.03 electron. A positive imbalance makes Vzz more positive, but uneven p orbitals, which aren't counted, often outweigh it.", "The isomer shift is against a source in Pt, from the density at the nucleus by a straight line that is fitted to the measured shifts of 12 sites. It misses those by nearly a fifth of their range, so the shift isn't given as a value."]}, "run_times": {"this_property": ["r²SCAN single point with electric field gradients (10 atoms, 2,166 k-points): 3.0 min on 4 vCPUs (Intel Xeon).", "r²SCAN single point with electric field gradients on a coarser k-mesh as a check (10 atoms, 1,014 k-points): 57 s on 4 vCPUs (Intel Xeon).", "r²SCAN single point (10 atoms, 484 k-points): 29 s on 4 vCPUs (AMD EPYC).", "Together these used 18 vCPU-minutes."]}}